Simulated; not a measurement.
{"formula": "Ca2Ir2In3", "space_group": "C2/m", "property": "relaxed structure and formation energy", "method": {"name": "r²SCAN", "program": "our DFT code", "known_error": "On alloys and other crystals with few anions or none in our tests, it missed measured formation enthalpies by 0.05 eV per atom and volumes by 1.5% on average. Its competing phases and elements may have used any of our builds. Put on one zero, their energies agreed within 0.13 meV per atom in nine of ten, but about one magnetic run in fifty ended in another state."}, "notes": ["A learned potential took the relaxation's first steps, and DFT finished it. No distortion of lower symmetry was looked for, except any that an order of spins or orbitals brings, so the crystal may be unstable against one.", "The values with spin–orbit coupling rest on a further run, with no atom moved. All the others leave it out. In our tests on six compounds, our DFT code and VASP differed by 0.01 eV per atom on average in the coupling's effect on the formation energy.", "The hull is built from a list of measured and predicted phases of these elements, in the same method. Most of those were relaxed by a learned potential and then loosely by DFT, which in a few left the potential's cell as it was.", "In our tests the cohesive energies of 22 transition metals missed by 0.4 eV per atom on average, and a compound carries its elements' errors in proportion.", "The states at the Fermi level are averaged over about 0.1 eV.", "A label such as In1 counts that element's sites, in the structure's order.", "The formation energy is relative to fcc Ca, fcc Ir and tetragonal In.", "Our list of phases has no other structure of this formula, so none was compared."], "structure": {"cell": {"a": 10.438, "b": 4.288, "c": 7.581, "beta": 113.21}, "sites": [["Ca", "4i", 0.3491, 0, 0.2122], ["Ir", "4i", 0.3699, 0, 0.7965], ["In", "2a", 0, 0, 0], ["In", "4i", 0.1367, 0, 0.4506]], "relaxed_in": "r²SCAN", "before_relaxation": {"source": "a calculated one from the Open Quantum Materials Database", "space_group": "C2/m", "cell": {"a": 10.505, "b": 4.299, "c": 7.624, "beta": 112.71}, "sites": [["Ca", "4i", 0.3496, 0, 0.2114], ["Ir", "4i", 0.3674, 0, 0.7956], ["In", "2a", 0, 0, 0], ["In", "4i", 0.1346, 0, 0.4497]]}}, "values": {"formation_energy_eV_per_atom": -0.528, "energy_above_hull_meV_per_atom": 36, "cohesive_energy_eV_per_atom": 4.19, "band_gap_eV": 0.0, "states_at_fermi_level_per_eV_per_atom": 0.44, "unenhanced_sommerfeld_coefficient_mJ_per_K2_per_mol_of_atoms": 1.04, "density_g_per_cm3": 8.62, "volume_Å3_per_atom": 22.28, "magnetic_order": "none", "formation_energy_with_spin_orbit_eV_per_atom": -0.516, "band_gap_with_spin_orbit_eV": 0.0, "states_at_fermi_level_with_spin_orbit_per_eV_per_atom": 0.46, "dimensions_of_bonding": 3, "is_polar": false, "nearest_neighbours_Å": {"Ir–In": 2.68, "Ca–Ir": 2.96}, "neighbours": {"Ca": "4 Ir (1 at 2.96, 2 at 3.12 and 1 at 3.24 Å), 8 In at 3.29 to 3.55 Å and 2 Ca at 3.74 Å", "Ir": "5 In (2 at 2.68, 1 at 2.79 and 2 at 2.83 Å), 4 Ca (1 at 2.96, 2 at 3.12 and 1 at 3.24 Å) and 1 Ir at 3.21 Å", "In1": "4 Ir at 2.68 Å, 2 In at 3.14 Å and 6 Ca (2 at 3.35 and 4 at 3.41 Å) [distorted icosahedron]", "In2": "3 Ir (1 at 2.79 and 2 at 2.83 Å), 4 In (2 at 3.06, 1 at 3.14 and 1 at 3.22 Å) and 5 Ca (2 at 3.29, 1 at 3.37 and 2 at 3.55 Å)"}, "lowest_mixture_of_other_formulas": [{"formula": "CaIrIn2", "space_group": "Pnma", "share_of_atoms": 0.571, "formation_energy_eV_per_atom": -0.56, "structure_is_from": "the Materials Project"}, {"formula": "CaIn2", "space_group": "P6_3/mmc", "share_of_atoms": 0.214, "formation_energy_eV_per_atom": -0.594, "structure_is_from": "the Materials Project"}, {"formula": "CaIr2", "space_group": "P6_3/mmc", "share_of_atoms": 0.214, "formation_energy_eV_per_atom": -0.545, "structure_is_by_analogy": true}], "energy_above_that_mixture_meV_per_atom": 36}, "notes_on_the_results": {"notes": ["No lower state came from starting with parallel or opposed spins."]}, "run_times": {"relaxation_and_ground_state": ["The learned potential PET-MAD, first guess at the structure, which DFT may not use (7 atoms): 16 s on 4 vCPUs (AMD EPYC).", "Our DFT code, r²SCAN single point, 7 runs (7 atoms): from 8 s (240 k-points, light settings) to 24 s (240 k-points, spin-polarised, light settings) on 4 vCPUs (AMD EPYC), summing to 1.7 min.", "Our DFT code, r²SCAN single point, 5 runs: from 9 s (7 atoms, 576 k-points) to 14 s (14 atoms, 96 k-points, spin-polarised, light settings) on 16 vCPUs (AMD EPYC), summing to 57 s.", "Our DFT code, r²SCAN relaxation (7 atoms, 240 k-points, 6 steps): 12 s on 16 vCPUs (AMD EPYC).", "Our DFT code, r²SCAN single point with band energies (7 atoms, 288 k-points, bands at 424 k-points): 13 s on 16 vCPUs (AMD EPYC).", "Our DFT code, r²SCAN single point with density of states (7 atoms, 135 k-points, 1,080-point k-mesh for the density of states): 8 s on 16 vCPUs (AMD EPYC).", "Our DFT code, r²SCAN+SOC single point with density of states (7 atoms, 135 k-points, 1,080-point k-mesh for the density of states): 31 s on 16 vCPUs (AMD EPYC).", "Together these used 40 vCPU-minutes."]}}